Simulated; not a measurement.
{"material": "amorphous Hf₀.₉Al₀.₁O₁.₁₉N₀.₅₁ on Ga₂AsP", "family": "amorphous insulators on silicon, germanium and other cubic channels", "design": {"channel": "Ga2AsP", "host": "Hf", "guest": "Al", "share": 0.1, "nitrogen": 0.3}, "what": "one periodic stack of amorphous Hf₀.₉Al₀.₁O₁.₁₉N₀.₅₁ and Ga₂AsP(001), with two interfaces", "formula": "Al5Ga48Hf42As20N27O63P20", "method": "A stack is periodic, with two abrupt interfaces on Ga₂AsP(001), and has no native oxide, interlayer, hydrogen or fixed charge. Both of the channel's faces end in Ga. The insulator has just enough extra anions to take the electrons of the faces' cut bonds. The channel is an unstrained, ordered cell of eight atoms, and not a random alloy. The insulator was melted and quenched between the faces by the learned potential PET-MAD, with every mass set to 25 u, under restraints that keep the channel whole, its back bonds free of anions, the anions apart and the film unpolarised. Then r²SCAN relaxed it for up to about eight steps at one k-point, with the channel's inner planes held, and lined up the two sides by the potentials at their atoms. The insulator's edges are medians over 6 cells of the glass alone, which PET-MAD quenched and r²SCAN relaxed. They are from PBE0 with 1/ε∞ of exact exchange, in one snapshot of PET-MAD's zero-point and 300 K vibrations. The channel's edges are HSE06's at r²SCAN's lattice, with the valence edge raised as spin–orbit coupling raises r²SCAN's. The code is our DFT code, but for the channel's lattice and spin–orbit shift and the glass's ε∞, which are VASP's.", "check_against_measurements": {"summary": "This method failed its check, against internal photoemission from one group on 12 channels and photoemission from seven groups on silicon. Between channels, a change in the insulator's conduction edge over the channel's valence edge was 0.68 eV off (root mean square), where 0.5 was allowed and predicting no change gives 0.70. A change of insulator was 0.69 eV off for electrons, against 0.64, and 0.87 for holes, against 0.92. Without silica, both were about twice as far off as predicting no change. Against internal photoemission, the conduction edges of insulators other than silica lay 0.5 eV too low on silicon, on average, and 0.5 eV too high on germanium. Barriers for holes were 0.7 eV too high on average, and Al₂O₃'s and HfO₂'s on silicon 0.9 to 2.3 eV too high. Nine of the alloy channels weren't compared, SiGe among them. The channel's gap, which the barrier for electrons subtracts, is unchecked, as are the density, the permittivity and the bonds.", "properties": {}}, "caveats": ["The potential feels no long-range field, and it sets where the ions near the interface end up, and so the interface's dipole. Melting eight pairs again in r²SCAN moved their mean barriers by up to 0.7 eV, and the standard errors leave that out.", "A stack has a gap if r²SCAN gives it over 0.3 eV at its one k-point. The others are averaged in, and the mean is unsound if they are the majority.", "By our own rule, a cell is partly crystallised if its cations' strongest Bragg peak is over half a perfect crystal's. Glassy ones have 0.15 to 0.4 of it, and some lie between.", "The hybrid's gaps of these glasses can miss those of real films by about 2 eV either way. Silica's is 9.9 eV against a measured 8.9 (Afanas'ev and Stesmans, 2000)."], "this_stack": {"electron_barrier_ev": 0.958, "hole_barrier_ev": 1.608, "r2scan_gap_at_one_k_point_ev": 1.954}, "mean_of_all_stacks": {"electron_barrier_ev": 0.933, "hole_barrier_ev": 1.633, "percent_with_a_gap": 90.0}, "partly_crystallised": false, "strongest_bragg_peak_of_the_cations": 0.171, "mean_atom_of_the_channel_faces": {"bonds_to_insulator_anions": 1.938, "bonds_to_insulator_cations": 0.188, "bonds_along_the_face": 0.0, "share_with_under_four_bonds": 0.062}, "largest_force_left_ev_angstrom": 0.07, "quench_ps": 14.1, "structure_from_learned_potential": {"lattice_angstrom": [[11.115, 0.0, 0.0], [0.0, 11.115, 0.0], [0.0, 0.0, 30.361]], "sites_fractional": [["Ga", 0.0393, 0.0047, 0.466], ["Ga", 0.2383, 0.2343, 0.4649], ["Ga", 0.0036, 0.48, 0.4567], ["Ga", 0.2616, 0.7609, 0.4616], ["Ga", 0.4912, 0.9585, 0.4592], ["Ga", 0.7652, 0.244, 0.4481], ["Ga", 0.5509, 0.5341, 0.4574], ["Ga", 0.7466, 0.7358, 0.4584], ["P", 0.1407, 0.3706, 0.4126], ["As", 0.3792, 0.1177, 0.4185], ["P", 0.1364, 0.8778, 0.4144], ["As", 0.3817, 0.6218, 0.4163], ["P", 0.6244, 0.3709, 0.4135], ["As", 0.8853, 0.0998, 0.4103], ["P", 0.627, 0.8625, 0.4104], ["As", 0.8877, 0.6244, 0.4138], ["Ga", 0.0074, 0.2469, 0.3675], ["Ga", 0.2497, 0.0046, 0.367], ["Ga", 0.0088, 0.754, 0.3676], ["Ga", 0.2514, 0.5008, 0.3672], ["Ga", 0.4998, 0.247, 0.3679], ["Ga", 0.742, 0.9938, 0.3651], ["Ga", 0.5019, 0.7449, 0.3656], ["Ga", 0.7506, 0.5011, 0.3674], ["P", 0.125, 0.125, 0.3203], ["As", 0.375, 0.375, 0.3203], ["P", 0.125, 0.625, 0.3203], ["As", 0.375, 0.875, 0.3203], ["P", 0.625, 0.125, 0.3203], ["As", 0.875, 0.375, 0.3203], ["P", 0.625, 0.625, 0.3203], ["As", 0.875, 0.875, 0.3203], ["Ga", 0.0044, 0.0, 0.2746], ["Ga", 0.2456, 0.25, 0.2746], ["Ga", 0.0044, 0.5, 0.2746], ["Ga", 0.2456, 0.75, 0.2746], ["Ga", 0.5044, 0.0, 0.2746], ["Ga", 0.7456, 0.25, 0.2746], ["Ga", 0.5044, 0.5, 0.2746], ["Ga", 0.7456, 0.75, 0.2746], ["P", 0.125, 0.375, 0.2288], ["As", 0.375, 0.125, 0.2288], ["P", 0.125, 0.875, 0.2288], ["As", 0.375, 0.625, 0.2288], ["P", 0.625, 0.375, 0.2288], ["As", 0.875, 0.125, 0.2288], ["P", 0.625, 0.875, 0.2288], ["As", 0.875, 0.625, 0.2288], ["Ga", 0.0044, 0.25, 0.183], ["Ga", 0.2456, 0.0, 0.183], ["Ga", 0.0044, 0.75, 0.183], ["Ga", 0.2456, 0.5, 0.183], ["Ga", 0.5044, 0.25, 0.183], ["Ga", 0.7456, 0.0, 0.183], ["Ga", 0.5044, 0.75, 0.183], ["Ga", 0.7456, 0.5, 0.183], ["P", 0.125, 0.125, 0.1373], ["As", 0.375, 0.375, 0.1373], ["P", 0.125, 0.625, 0.1373], ["As", 0.375, 0.875, 0.1373], ["P", 0.625, 0.125, 0.1373], ["As", 0.875, 0.375, 0.1373], ["P", 0.625, 0.625, 0.1373], ["As", 0.875, 0.875, 0.1373], ["Ga", 0.9976, 0.0082, 0.0919], ["Ga", 0.2455, 0.2539, 0.0924], ["Ga", 0.9993, 0.5031, 0.0882], ["Ga", 0.2403, 0.7518, 0.092], ["Ga", 0.5078, 0.0026, 0.0934], ["Ga", 0.7407, 0.2598, 0.0887], ["Ga", 0.4941, 0.5104, 0.0904], ["Ga", 0.7512, 0.7461, 0.0907], ["P", 0.1292, 0.3772, 0.0441], ["As", 0.3915, 0.1426, 0.0498], ["P", 0.1294, 0.889, 0.05], ["As", 0.3662, 0.6399, 0.0413], ["P", 0.6194, 0.4004, 0.0428], ["As", 0.8733, 0.1357, 0.0409], ["P", 0.6288, 0.8791, 0.0497], ["As", 0.8799, 0.6354, 0.0375], ["Ga", 0.0473, 0.2186, 0.0006], ["Ga", 0.2692, 0.0103, 0.0092], ["Ga", 0.0004, 0.7983, 0.9982], ["Ga", 0.2535, 0.4964, 0.9959], ["Ga", 0.487, 0.2861, 0.9988], ["Ga", 0.7643, 0.9805, 0.0009], ["Ga", 0.4894, 0.7894, 0.0005], ["Ga", 0.703, 0.5572, 0.9937], ["Hf", 0.8397, 0.6973, 0.6325], ["Hf", 0.0407, 0.9283, 0.6713], ["Al", 0.8938, 0.6029, 0.8676], ["O", 0.6689, 0.5949, 0.6157], ["Hf", 0.2239, 0.531, 0.7482], ["N", 0.2996, 0.2207, 0.6083], ["N", 0.3325, 0.987, 0.5812], ["O", 0.6064, 0.8758, 0.7589], ["O", 0.0399, 0.5709, 0.74], ["O", 0.7502, 0.4478, 0.9513], ["N", 0.1609, 0.1061, 0.9759], ["O", 0.1443, 0.5892, 0.5833], ["Hf", 0.4802, 0.3145, 0.7406], ["Hf", 0.366, 0.0704, 0.8298], ["Hf", 0.4781, 0.6119, 0.6269], ["Al", 0.0984, 0.9841, 0.7791], ["Hf", 0.2925, 0.7723, 0.8019], ["O", 0.3849, 0.4518, 0.6191], ["O", 0.2946, 0.2235, 0.5228], ["O", 0.1685, 0.5255, 0.9414], ["Hf", 0.0188, 0.4152, 0.8107], ["N", 0.3922, 0.6534, 0.8399], ["Hf", 0.6576, 0.7213, 0.7254], ["N", 0.7876, 0.5843, 0.7233], ["Hf", 0.2632, 0.8711, 0.9254], ["O", 0.5781, 0.3749, 0.6919], ["O", 0.4286, 0.244, 0.85], ["O", 0.5099, 0.6979, 0.6884], ["Hf", 0.9152, 0.4662, 0.7022], ["O", 0.8026, 0.9308, 0.8744], ["O", 0.7363, 0.2317, 0.871], ["N", 0.8242, 0.3937, 0.561], ["O", 0.2068, 0.5125, 0.6819], ["O", 0.4863, 0.7091, 0.5736], ["Hf", 0.3956, 0.3322, 0.907], ["Hf", 0.9581, 0.7282, 0.7664], ["O", 0.577, 0.4039, 0.5407], ["O", 0.8844, 0.3574, 0.4615], ["N", 0.8076, 0.9163, 0.5775], ["O", 0.8378, 0.6984, 0.9094], ["N", 0.5989, 0.6849, 0.9628], ["O", 0.0159, 0.4914, 0.8788], ["O", 0.222, 0.8163, 0.8626], ["Hf", 0.6931, 0.2651, 0.5574], ["O", 0.9638, 0.0189, 0.8023], ["O", 0.0559, 0.9506, 0.5237], ["N", 0.6113, 0.3637, 0.7939], ["O", 0.9431, 0.8138, 0.7112], ["O", 0.1102, 0.035, 0.7241], ["Hf", 0.9784, 0.493, 0.5808], ["O", 0.1449, 0.3564, 0.7691], ["N", 0.0055, 0.8005, 0.6189], ["O", 0.329, 0.697, 0.9248], ["O", 0.3238, 0.2579, 0.7023], ["Hf", 0.1336, 0.6674, 0.6426], ["Hf", 0.4407, 0.0843, 0.626], ["O", 0.0183, 0.2816, 0.9434], ["N", 0.1039, 0.8032, 0.9455], ["O", 0.8404, 0.8469, 0.4917], ["O", 0.167, 0.6798, 0.4996], ["O", 0.6029, 0.6135, 0.7808], ["N", 0.3007, 0.0484, 0.8958], ["O", 0.1136, 0.8253, 0.7829], ["O", 0.3223, 0.6971, 0.6404], ["N", 0.5189, 0.2271, 0.9399], ["Hf", 0.1823, 0.2013, 0.737], ["O", 0.3775, 0.9209, 0.7898], ["N", 0.5758, 0.9736, 0.5128], ["O", 0.7601, 0.5037, 0.8577], ["O", 0.5634, 0.9592, 0.6053], ["O", 0.7777, 0.1673, 0.6087], ["Hf", 0.1974, 0.1054, 0.5704], ["Hf", 0.964, 0.1957, 0.6334], ["Hf", 0.6047, 0.1885, 0.8237], ["O", 0.3092, 0.696, 0.7411], ["O", 0.0849, 0.2645, 0.687], ["Hf", 0.6822, 0.8973, 0.8252], ["O", 0.7271, 0.8172, 0.669], ["Hf", 0.9602, 0.2767, 0.5153], ["N", 0.5111, 0.469, 0.8868], ["N", 0.0553, 0.4457, 0.5173], ["N", 0.961, 0.568, 0.6478], ["N", 0.5473, 0.2308, 0.602], ["Hf", 0.4852, 0.6536, 0.8984], ["O", 0.6472, 0.9765, 0.9519], ["O", 0.3942, 0.9407, 0.6873], ["O", 0.7979, 0.7852, 0.792], ["N", 0.5394, 0.0258, 0.8581], ["O", 0.1792, 0.8124, 0.683], ["N", 0.4763, 0.1449, 0.7719], ["O", 0.0079, 0.1801, 0.5681], ["Hf", 0.7314, 0.9783, 0.6352], ["O", 0.2028, 0.1006, 0.7971], ["O", 0.607, 0.7783, 0.8744], ["Hf", 0.6831, 0.3887, 0.8985], ["Hf", 0.7505, 0.9872, 0.5187], ["N", 0.3958, 0.9187, 0.9709], ["Hf", 0.5113, 0.0055, 0.7305], ["O", 0.1691, 0.5705, 0.8167], ["Al", 0.3404, 0.7852, 0.6893], ["O", 0.8897, 0.0415, 0.6647], ["O", 0.8423, 0.3187, 0.67], ["Hf", 0.4583, 0.8786, 0.5533], ["N", 0.8656, 0.8753, 0.9677], ["Al", 0.1925, 0.5473, 0.5284], ["Hf", 0.1441, 0.1442, 0.9126], ["O", 0.91, 0.5762, 0.8092], ["Hf", 0.665, 0.2536, 0.6573], ["O", 0.0082, 0.0357, 0.8924], ["Hf", 0.2281, 0.3511, 0.6484], ["O", 0.9859, 0.2616, 0.8421], ["O", 0.3771, 0.8559, 0.4899], ["N", 0.7797, 0.1739, 0.5079], ["N", 0.868, 0.6485, 0.5648], ["O", 0.1034, 0.0645, 0.6293], ["Hf", 0.7489, 0.4941, 0.7851], ["O", 0.3671, 0.3907, 0.9723], ["O", 0.8863, 0.38, 0.7657], ["Hf", 0.1718, 0.6409, 0.8808], ["N", 0.6583, 0.6207, 0.4914], ["Hf", 0.4838, 0.5073, 0.8128], ["Hf", 0.8855, 0.1105, 0.8469], ["Hf", 0.9528, 0.8218, 0.5531], ["Al", 0.089, 0.4024, 0.919], ["Hf", 0.4031, 0.3402, 0.5638], ["N", 0.3766, 0.4428, 0.7668], ["O", 0.0137, 0.7209, 0.8634], ["O", 0.7334, 0.0697, 0.8056], ["Hf", 0.9637, 0.857, 0.9061], ["N", 0.6031, 0.0945, 0.681], ["O", 0.3281, 0.4714, 0.5292], ["O", 0.0706, 0.3601, 0.6147], ["Hf", 0.4969, 0.0481, 0.924], ["Hf", 0.7091, 0.8085, 0.9306], ["O", 0.2117, 0.3155, 0.896], ["O", 0.0857, 0.166, 0.4818], ["Hf", 0.7089, 0.5498, 0.5515]]}, "structure_after_r2scan": {"lattice_angstrom": [[11.115, 0.0, 0.0], [0.0, 11.115, 0.0], [0.0, 0.0, 30.361]], "sites_fractional": [["Ga", 0.031, 0.9975, 0.4666], ["Ga", 0.2294, 0.2302, 0.4664], ["Ga", 0.0003, 0.4788, 0.4569], ["Ga", 0.2574, 0.7541, 0.4593], ["Ga", 0.48, 0.9557, 0.4601], ["Ga", 0.7607, 0.2447, 0.4468], ["Ga", 0.5438, 0.5275, 0.457], ["Ga", 0.7374, 0.7307, 0.4581], ["P", 0.1379, 0.3689, 0.413], ["As", 0.3732, 0.1166, 0.419], ["P", 0.1331, 0.876, 0.4139], ["As", 0.3812, 0.6196, 0.4145], ["P", 0.6207, 0.3694, 0.4122], ["As", 0.8817, 0.0967, 0.4104], ["P", 0.6207, 0.8624, 0.4111], ["As", 0.8835, 0.6232, 0.414], ["Ga", 0.006, 0.2452, 0.3682], ["Ga", 0.2471, 0.0028, 0.3671], ["Ga", 0.0066, 0.752, 0.3677], ["Ga", 0.2491, 0.4986, 0.3672], ["Ga", 0.4969, 0.2441, 0.3679], ["Ga", 0.7389, 0.9911, 0.3655], ["Ga", 0.5012, 0.7439, 0.3652], ["Ga", 0.7488, 0.5004, 0.3674], ["P", 0.125, 0.125, 0.3203], ["As", 0.375, 0.375, 0.3203], ["P", 0.125, 0.625, 0.3203], ["As", 0.375, 0.875, 0.3203], ["P", 0.625, 0.125, 0.3203], ["As", 0.875, 0.375, 0.3203], ["P", 0.625, 0.625, 0.3203], ["As", 0.875, 0.875, 0.3203], ["Ga", 0.0044, 0.0, 0.2746], ["Ga", 0.2456, 0.25, 0.2746], ["Ga", 0.0044, 0.5, 0.2746], ["Ga", 0.2456, 0.75, 0.2746], ["Ga", 0.5044, 0.0, 0.2746], ["Ga", 0.7456, 0.25, 0.2746], ["Ga", 0.5044, 0.5, 0.2746], ["Ga", 0.7456, 0.75, 0.2746], ["P", 0.125, 0.375, 0.2288], ["As", 0.375, 0.125, 0.2288], ["P", 0.125, 0.875, 0.2288], ["As", 0.375, 0.625, 0.2288], ["P", 0.625, 0.375, 0.2288], ["As", 0.875, 0.125, 0.2288], ["P", 0.625, 0.875, 0.2288], ["As", 0.875, 0.625, 0.2288], ["Ga", 0.0044, 0.25, 0.183], ["Ga", 0.2456, 0.0, 0.183], ["Ga", 0.0044, 0.75, 0.183], ["Ga", 0.2456, 0.5, 0.183], ["Ga", 0.5044, 0.25, 0.183], ["Ga", 0.7456, 0.0, 0.183], ["Ga", 0.5044, 0.75, 0.183], ["Ga", 0.7456, 0.5, 0.183], ["P", 0.125, 0.125, 0.1373], ["As", 0.375, 0.375, 0.1373], ["P", 0.125, 0.625, 0.1373], ["As", 0.375, 0.875, 0.1373], ["P", 0.625, 0.125, 0.1373], ["As", 0.875, 0.375, 0.1373], ["P", 0.625, 0.625, 0.1373], ["As", 0.875, 0.875, 0.1373], ["Ga", 0.9973, 0.0074, 0.0912], ["Ga", 0.2444, 0.2544, 0.0922], ["Ga", 0.9969, 0.5037, 0.0882], ["Ga", 0.2374, 0.7529, 0.0918], ["Ga", 0.506, 0.0046, 0.0932], ["Ga", 0.7389, 0.2605, 0.0888], ["Ga", 0.4927, 0.5106, 0.0904], ["Ga", 0.7487, 0.7472, 0.0903], ["P", 0.1235, 0.3741, 0.0444], ["As", 0.3889, 0.1426, 0.0481], ["P", 0.1244, 0.8856, 0.0474], ["As", 0.3604, 0.6367, 0.0415], ["P", 0.6148, 0.398, 0.0424], ["As", 0.8696, 0.1346, 0.0411], ["P", 0.6232, 0.8785, 0.0492], ["As", 0.8741, 0.6337, 0.0365], ["Ga", 0.0417, 0.2159, 0.0001], ["Ga", 0.2637, 0.0107, 0.008], ["Ga", 0.9921, 0.794, 0.9951], ["Ga", 0.2443, 0.4939, 0.9961], ["Ga", 0.4812, 0.2886, 0.9966], ["Ga", 0.7573, 0.9833, 0.0009], ["Ga", 0.4792, 0.7881, 0.0012], ["Ga", 0.6935, 0.5549, 0.9937], ["Hf", 0.8211, 0.6801, 0.6362], ["Hf", 0.0177, 0.9268, 0.6751], ["Al", 0.8699, 0.6075, 0.8663], ["O", 0.6517, 0.5849, 0.6175], ["Hf", 0.2099, 0.5396, 0.749], ["N", 0.2872, 0.2155, 0.6112], ["N", 0.3176, 0.9822, 0.5821], ["O", 0.5987, 0.8733, 0.7589], ["O", 0.0265, 0.5767, 0.7424], ["O", 0.7377, 0.4492, 0.9498], ["N", 0.1523, 0.102, 0.9736], ["O", 0.1285, 0.5983, 0.5803], ["Hf", 0.4617, 0.3169, 0.7408], ["Hf", 0.3532, 0.0733, 0.8286], ["Hf", 0.462, 0.6084, 0.6276], ["Al", 0.0861, 0.9909, 0.7795], ["Hf", 0.2846, 0.7716, 0.8034], ["O", 0.3659, 0.4489, 0.6197], ["O", 0.2838, 0.2172, 0.5244], ["O", 0.1537, 0.5269, 0.9432], ["Hf", 0.0021, 0.4132, 0.8125], ["N", 0.4093, 0.6717, 0.8365], ["Hf", 0.6453, 0.7178, 0.7239], ["N", 0.7729, 0.5758, 0.7177], ["Hf", 0.249, 0.877, 0.9251], ["O", 0.5563, 0.3703, 0.6906], ["O", 0.4167, 0.2458, 0.8493], ["O", 0.4979, 0.6966, 0.6876], ["Hf", 0.9106, 0.4591, 0.7017], ["O", 0.7916, 0.9416, 0.8738], ["O", 0.7247, 0.2368, 0.8687], ["N", 0.8116, 0.3919, 0.5596], ["O", 0.1915, 0.5153, 0.6827], ["O", 0.4762, 0.7033, 0.5735], ["Hf", 0.3807, 0.3353, 0.9054], ["Hf", 0.9555, 0.7328, 0.7746], ["O", 0.564, 0.3992, 0.5407], ["O", 0.8827, 0.3539, 0.4591], ["N", 0.7901, 0.9294, 0.5751], ["O", 0.8228, 0.7013, 0.9097], ["N", 0.5878, 0.6815, 0.9641], ["O", 0.0015, 0.5021, 0.88], ["O", 0.2131, 0.819, 0.8632], ["Hf", 0.6812, 0.2618, 0.5568], ["O", 0.9502, 0.031, 0.8005], ["O", 0.0393, 0.9382, 0.5235], ["N", 0.5974, 0.3653, 0.7919], ["O", 0.9304, 0.8221, 0.7202], ["O", 0.095, 0.0411, 0.7244], ["Hf", 0.9652, 0.4905, 0.5795], ["O", 0.1328, 0.3645, 0.7724], ["N", 0.9763, 0.7974, 0.6234], ["O", 0.3138, 0.699, 0.9223], ["O", 0.301, 0.2621, 0.7045], ["Hf", 0.118, 0.668, 0.6415], ["Hf", 0.4268, 0.0774, 0.6277], ["O", 0.0093, 0.2827, 0.944], ["N", 0.0882, 0.7907, 0.9397], ["O", 0.825, 0.8397, 0.4928], ["O", 0.1604, 0.6575, 0.4906], ["O", 0.5972, 0.6132, 0.7779], ["N", 0.2901, 0.0535, 0.8958], ["O", 0.1068, 0.8363, 0.785], ["O", 0.3081, 0.698, 0.6399], ["N", 0.5144, 0.2339, 0.9367], ["Hf", 0.1587, 0.2094, 0.7381], ["O", 0.3648, 0.9256, 0.7882], ["N", 0.5613, 0.976, 0.514], ["O", 0.7383, 0.5073, 0.8569], ["O", 0.5471, 0.9508, 0.6058], ["O", 0.7642, 0.1688, 0.6084], ["Hf", 0.184, 0.1038, 0.5739], ["Hf", 0.9466, 0.1938, 0.6334], ["Hf", 0.5928, 0.1899, 0.8224], ["O", 0.2942, 0.7032, 0.7404], ["O", 0.0598, 0.277, 0.6894], ["Hf", 0.6684, 0.8966, 0.8258], ["O", 0.7167, 0.8136, 0.6681], ["Hf", 0.95, 0.2713, 0.5145], ["N", 0.4929, 0.4729, 0.886], ["N", 0.0453, 0.4399, 0.5176], ["N", 0.9549, 0.5596, 0.6473], ["N", 0.5334, 0.2261, 0.6024], ["Hf", 0.4728, 0.6583, 0.8982], ["O", 0.638, 0.9818, 0.9521], ["O", 0.3799, 0.9412, 0.687], ["O", 0.79, 0.7824, 0.7991], ["N", 0.5267, 0.0286, 0.8576], ["O", 0.1615, 0.8144, 0.6812], ["N", 0.4643, 0.1461, 0.7711], ["O", 0.9936, 0.1765, 0.568], ["Hf", 0.7159, 0.9743, 0.6351], ["O", 0.189, 0.1076, 0.7978], ["O", 0.5967, 0.7899, 0.879], ["Hf", 0.6646, 0.3886, 0.8984], ["Hf", 0.7373, 0.9869, 0.5152], ["N", 0.3871, 0.9155, 0.9695], ["Hf", 0.4971, 0.0013, 0.7318], ["O", 0.168, 0.5985, 0.8179], ["Al", 0.3215, 0.7878, 0.6886], ["O", 0.8703, 0.0412, 0.6652], ["O", 0.8257, 0.3186, 0.6696], ["Hf", 0.445, 0.875, 0.5543], ["N", 0.8586, 0.8795, 0.9673], ["Al", 0.1824, 0.5413, 0.5277], ["Hf", 0.1317, 0.1493, 0.9105], ["O", 0.8945, 0.571, 0.8092], ["Hf", 0.6492, 0.2499, 0.6575], ["O", 0.9995, 0.0372, 0.891], ["Hf", 0.2141, 0.3525, 0.6492], ["O", 0.9739, 0.2641, 0.8457], ["O", 0.3676, 0.8509, 0.4896], ["N", 0.7693, 0.1745, 0.5063], ["N", 0.8488, 0.6448, 0.5673], ["O", 0.0851, 0.0643, 0.6317], ["Hf", 0.7367, 0.4919, 0.7819], ["O", 0.3564, 0.3883, 0.9717], ["O", 0.8763, 0.3756, 0.7662], ["Hf", 0.1422, 0.6534, 0.8862], ["N", 0.6507, 0.6143, 0.4904], ["Hf", 0.4756, 0.513, 0.8122], ["Hf", 0.8688, 0.1107, 0.8469], ["Hf", 0.9291, 0.8227, 0.5569], ["Al", 0.0741, 0.4064, 0.9191], ["Hf", 0.3907, 0.3331, 0.5654], ["N", 0.3638, 0.4508, 0.7672], ["O", 0.9881, 0.731, 0.8582], ["O", 0.7186, 0.0693, 0.8049], ["Hf", 0.944, 0.8634, 0.9039], ["N", 0.5879, 0.0892, 0.6807], ["O", 0.317, 0.4646, 0.5303], ["O", 0.0614, 0.357, 0.6133], ["Hf", 0.4881, 0.0519, 0.923], ["Hf", 0.6959, 0.8077, 0.9344], ["O", 0.1967, 0.3226, 0.8946], ["O", 0.0773, 0.1596, 0.4819], ["Hf", 0.6921, 0.5466, 0.5523]]}, "definitions": "The barrier for holes is the channel's valence edge less the insulator's, and that for electrons is the insulator's conduction edge less the channel's. By our own rule, the glass's valence edge passes over one filled level for every 20 anions, which in oxides usually puts it 0.2 to 0.7 eV under the highest, and with nitrogen can put it further. Its conduction edge passes over up to as many empty levels that are spread over fewer than ten atoms.", "run_times": ["r²SCAN and HSE06 on the channel's crystal in our DFT code (8 atoms): 49 s on 16 vCPUs (AMD EPYC).", "melt, quench and vibrations of the glass with PET-MAD, 6 runs (105 atoms): 884 to 3,028 s each on 4 vCPUs (AMD EPYC, Intel Xeon).", "r²SCAN relaxation of the glass in our DFT code, 6 runs (105 atoms): 165 to 512 s each on 16 vCPUs (AMD EPYC, Intel Xeon).", "levels of the glass in our DFT code, once with HSE06 and twice with dielectric-dependent PBE0, 6 runs (105 atoms): 536 to 952 s each on 16 vCPUs (AMD EPYC, Intel Xeon).", "melt and quench of the insulator on the channel with PET-MAD, 10 runs (225 atoms): 1,006 to 1,425 s each on 16 vCPUs (AMD EPYC, Intel Xeon).", "r²SCAN relaxation of the stack in our DFT code, 10 runs (225 atoms): 273 to 801 s each on 16 vCPUs (AMD EPYC, Intel Xeon)."]}